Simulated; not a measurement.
{"formula": "K2CrH2F8", "space_group": "P2_1/c", "property": "lattice thermal conductivity", "of": {"temperature_K": 300}, "method": {"name": "the phonons' Boltzmann equation with three-phonon, four-phonon and isotope scattering but none by spins, and wave-like tunnelling between branches, on forces from r²SCAN+U", "program": "The DFT code, phono3py 4.13 and FourPhonon 1.3, with our own scripts for the force constants", "known_error": "In our tests near 300 K, some in PBEsol, crystals that were too anharmonic for this method or had imaginary modes came out at 0.3 to 4 times the measured value."}, "notes": ["The crystal is taken as perfectly ordered, and any mixing of its elements on one kind of site, as in a solid solution, would usually lower the conductivity, and greatly if their masses differ widely.", "The forces are those of the ferromagnetic state that was calculated, at 0 K. Heat that the spins carry is left out, and so is their scattering of phonons. That scattering would lower the lattice's part, above all where the spins are disordered. In our test at 300 K, MnF₂, MnO and MnTe, and NiO and Fe₂O₃ with a U, came out at 0.7 to 1.4 times their measured conductivities, but Cr₂O₃ at 3.4 times.", "An element's sites are numbered in the order in which the structure lists them.", "Wavevectors q are in the reciprocal axes of the conventional cell.", "The remaining notes are on the crystal's structure and ground state.", "In our tests on five chlorides and bromides, the gap in r²SCAN with a U was up to 1.5 eV too narrow. We have tested no fluoride, whose gap may be several eV too narrow.", "r²SCAN+U can choose the wrong magnetic order, or give one to a crystal that really has none."], "caution": "Some of these results are doubtful; see the notes after them.", "structure": {"cell": {"a": 5.223, "b": 7.996, "c": 8.448, "beta": 92.1}, "sites": [["K", "4e", 0.4249, 0.1864, 0.7094], ["Cr", "2a", 0, 0, 0], ["H", "4e", 0.1351, 0.6684, 0.0538], ["F", "4e", 0.0916, 0.2258, 0.9632], ["F", "4e", 0.1726, 0.005, 0.1888], ["F", "4e", 0.2973, 0.6087, 0.0623], ["F", "4e", 0.2848, 0.5675, 0.4059]], "relaxed_in": "r²SCAN+U (U = 1 eV on Cr)", "starting_structure": "a calculated one from the Materials Project"}, "values": {"conductivity_W_per_m_K": null}, "ground_state": {"method": "r²SCAN+U", "program": "dft", "energy_above_hull_meV_per_atom": 0, "magnetic_order": "ferromagnetic", "kind_of_order_is_decided_in_this_method": false}, "notes_on_the_results": {"notes": ["The conductivity isn't settled, since the calculation gives its phonons a mean width of 13.2% of their frequencies, which is too wide for the method, whose limit is 8%. That width may be the method's error, since the crystal has stiff bonds, with phonons up to 3110 cm⁻¹, and where such bonds swing, as in a molecular ion, this method can overstate four-phonon scattering. Without four-phonon scattering, whose calculated rates are unsure once they are so high, the mean width would be 5.8%. The fitted force constants give no imaginary phonon.", "The solution itself came to 0.73 W/(m K), as a mean over directions. That and the figures below may be far off, and count as no values. In our tests, crystals that were too anharmonic mostly came out at 0.4 to 0.9 times their measured conductivities, but CuI at 4 times. The force constants were fitted to the forces in 70 randomly displaced supercells, with Born charges found by perturbation theory with PBEsol+U, on the crystal as relaxed in that, with a U of 2.8 eV on Cr.", "By direction, the solution came to 0.97 W/(m K) along a, 0.74 along b and 0.48 along c.", "The heat capacity is 2.30 MJ/(m³ K). In displacements as large as classical thermal motion's, the cubic forces are 24% of the harmonic ones. The strongest bonds set that figure, which says little of a loosely held atom. Over all the modes, most of which carry little heat, the phonons' widths are on average 13.2% of their frequencies, and would be 5.8% without four-phonon scattering. Four-phonon collisions make 32% of the scattering of those that carry the heat.", "Half of the heat is carried by phonons below 36 cm⁻¹, and nine tenths below 161, in a spectrum that reaches 3110 and whose widest gap runs from 983 to 3035. Half is carried by free paths of over 3.4 nm, in modes that hold 0.66% of the heat capacity. Half is carried by phonons that are faster than 2.0 km/s, and half by those that live longer than 1.8 ps. These medians follow whichever modes still carry the heat, so more scattering can raise them. Those figures are of the mean over directions. In the worst one, half of the heat is carried by modes that hold 0.38% of the heat capacity, and the carriers' velocities have a median component that way of 1.4 km/s, and their lifetimes a median of 1.9 ps. In the best, those are 0.35%, 1.6 km/s and 1.9 ps.", "By frequency, in steps of 100 cm⁻¹ from zero, the shares of the heat are 84, 7, 0, 1, 0 and 3%, with 4% above 600. By branch, counted from the lowest at each wavevector, the first 6 carry 30, 19, 19, 5, 3 and 2%, and the other 72 together 23%.", "These are the 8 modes with the largest shares of the heat on this mesh of 225 wavevectors, each with its number of equivalent wavevectors, its frequency, speed and lifetime, and their joint share: branch 1 at q = (0, 0, 1/5), ×2, 16 cm⁻¹, 2.9 km/s, 6.8 ps, 4.1%; branch 1 at q = (1/9, 0, −1/5), ×2, 18 cm⁻¹, 2.4 km/s, 12 ps, 4.1%; branch 3 at q = (0, 1/5, 0), ×2, 32 cm⁻¹, 3.6 km/s, 4.1 ps, 4.0%; branch 3 at q = (0, 0, 1/5), ×2, 23 cm⁻¹, 3.2 km/s, 4.4 ps, 3.2%; branch 3 at q = (1/9, 0, 0), ×2, 26 cm⁻¹, 3.6 km/s, 4.0 ps, 3.1%; branch 1 at q = (1/9, 0, 0), ×2, 16 cm⁻¹, 2.5 km/s, 6.5 ps, 2.5%; branch 1 at q = (1/9, 1/5, 0), ×4, 23 cm⁻¹, 2.0 km/s, 4.8 ps, 2.4%; branch 2 at q = (1/9, 0, 0), ×2, 18 cm⁻¹, 2.5 km/s, 5.8 ps, 2.2%. The modes nearest Γ also stand for the longer waves that the mesh misses, so their shares, and those of the lowest frequencies, depend on the mesh. The four-phonon rates are sampled at random, so the lifetime and share of a mode that is scattered mostly that way can be far off.", "It would be 25% higher without four-phonon scattering, the same with one isotope of each element, and the same by relaxation times. Tunnelling between modes gives 62% of it, or 0.46 W/(m K), which is left out of the shares of the heat above. Our own correction for the longest sound waves, which phono3py's mesh samples poorly, gives 7% of the conductivity. In grains of 100 nm, whose walls scatter every phonon, it is 0.71 W/(m K), or 97% as much. That includes 0.46 W/(m K) of tunnelling, which was calculated again with the walls' scattering added to the modes' widths. Of the heat in those grains, tunnelling aside, half is carried below 38 cm⁻¹ and nine tenths below 171, and the lowest three branches carry 65%. With tunnelling, the conductivity within such a grain is 0.94 W/(m K) along a, 0.73 along b and 0.47 along c. Tunnelling isn't calculated again for the mean values without four-phonon scattering and with one isotope of each element, but is held at 0.46 W/(m K).", "By the fitted force constants, the lowest optical mode at Γ is 61 cm⁻¹, with 73% of its kinetic energy on F (26% on F4 and 18% on F3) and 23% on Cr; and the lowest mode of the waves that double the cell, at q = (0, 0, 1/2), is 38 cm⁻¹, with 61% of its kinetic energy on F (18% on F4 and 17% on F2), 21% on K and 18% on Cr. Under 40 cm⁻¹ the fit can be off by tens of cm⁻¹, and can hide a weak instability. A mode can be low because its atoms are heavy, so these shares needn't show which atom is held most loosely.", "At 300 K its phonons are strongly damped. Heat then also shifts their frequencies, which is left out, and can change the value by a third or more. The widths and the four-phonon share may be too high, and the conductivity too low, since the crystal has stiff bonds, with phonons up to 3110 cm⁻¹, and where such bonds swing, as in a molecular ion, this method can overstate four-phonon scattering. Hydrogen's zero-point motion is large, and its effect on the force constants is left out. In our test, r²SCAN gave LiH 1.5 times its measured conductivity, and NaH 3 times a pressed pellet's.", "A separate calculation of its harmonic spectrum, by frozen waves, found no imaginary mode at its own wavevectors.", "The remaining notes are on the crystal's structure and ground state.", "The magnetic order is undecided, since the lowest states are too close to rank with confidence."]}, "run_times": {"this_property": ["Drawing of randomly displaced supercells: 3 s on 4 vCPUs (AMD EPYC).", "r²SCAN+U single point, 74 runs (spin-polarised): from 29 s (104 atoms, 4 k-points) to 2.0 min (130 atoms, 9 k-points) on 16 vCPUs, summing to 71 min.", "PBEsol+U single point, 2 runs (26 atoms, 24 k-points, spin-polarised): 19 to 23 s each on 4 vCPUs (AMD EPYC).", "PBEsol+U single point (26 atoms, 112 k-points, spin-polarised): 18 s on 16 vCPUs (AMD EPYC).", "PBEsol+U search for the lowest filling of the orbitals (26 atoms, 12 k-points, spin-polarised, light settings): 2.9 min on 4 vCPUs (AMD EPYC).", "PBEsol+U relaxation (26 atoms, 24 k-points, spin-polarised, 8 steps): 18 s on 16 vCPUs (AMD EPYC).", "PBEsol+U single point with band energies, 2 runs (26 atoms, 112 k-points, spin-polarised): 16 s (bands at 5 k-points) and 24 s (bands at 70 k-points) on 16 vCPUs (AMD EPYC).", "PBEsol+U DFPT permittivity and Born charges with their ground state (26 atoms, 60 k-points, further k-points of its own for the field's response, spin-polarised): 70 s on 16 vCPUs (AMD EPYC).", "phono3py and FourPhonon, phonon Boltzmann transport with three-phonon scattering and randomly sampled four-phonon processes, after a fit of force constants to given forces (26 atoms, 225 three-phonon q-points): 7.2 min on 16 vCPUs (AMD EPYC).", "Together these used 22 vCPU-hours."]}}